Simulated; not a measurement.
{"formula": "MgAl2O4", "space_group": "Fd-3m", "property": "a dopant's or impurity's charge states, levels and formation energy", "of": {"defect": "interstitial K"}, "series": ["Guests between the atoms in MgAl2O4 (Fd-3m)", "K between the atoms in different crystals"], "results": {"r²SCAN": {"method": {"name": "r²SCAN supercell at one k-point, searched from several starting structures in PBEsol, corrected for its size, and set against HSE06's band edges, with the energies of the states that are stable or nearly so from a larger supercell of 182 atoms", "program": "VASP 6.6.1 for the supercells and the alignment of the band edges, and our DFT code for the host's permittivities, gap in HSE06 and competing phases, with our own scripts for the search, the relaxations and the size correction", "known_error": "As it's run here, against 10 measured levels of interstitials (all in Si or Ge), this method was 0.08 eV off on average, or 7% of the gap (18% at worst), where guessing mid-gap is 27% off. Any that it didn't find in the gap (2) count as at its edge. That passed our mark. The tests of the method as it's run here weren't blind: the calculation, and our rules for which values count, were refined after results on those cases had been seen, though nothing was fitted to them. Formation energies were checked only for 8 interstitial 3d metals in Si, and were 0.43 eV (16%) from measured ones on average, and mostly too low.", "formation_energies": "They are VASP's, all raised by 0.01 eV, which is our DFT code's difference from it on single points at a charge of +1, each with its own elements. That is because VASP's PAW files here are lighter."}, "values": {"host_band_gap_in_HSE06_eV": 7.18, "stable_charges": [1, 0], "transition_levels": [{"charges": "+1/0", "rests_on": "a hydrogen-like model with r²SCAN's band mass", "above_valence_band_eV": 7.1, "below_conduction_band_eV": 0.08, "kind": "shallow donor"}], "formation_energy_with_fermi_level_at_valence_band_top_eV": {"+1": 2.09, "0": 9.18}, "formation_energy_with_fermi_level_in_mid_gap_eV": 5.68, "growth_for_these_energies": {"favours_the_defect": "most", "chemical_potentials_from_elements_at_0_K_eV": {"K": -0.03}, "in_equilibrium_with": ["solid K₂Al₃ (structure by analogy)", "solid KAlO₂ from the Materials Project", "solid MgO from the Materials Project"]}}, "bader_charges": {"method": "Bader's partition of r²SCAN's density in our DFT code, on VASP's structures and spins, in units of e. They are usually much smaller than formal charges.", "by_the_cell's_charge": {"+1": {"guest": 0.71, "nearest_neighbours": [{"element": "Mg", "count": 2, "mean_charge": 1.74, "in_the_perfect_crystal": 1.75}, {"element": "O", "count": 6, "mean_charge": -1.7, "in_the_perfect_crystal": -1.73}]}}}, "second_code": {"method": "Our DFT code repeated the stable states in r²SCAN as single points on VASP's structures and spins, with its own PAW files and its own energies of the elements. It then searched each for a lower electronic state, with the spin free and the atoms held. The structures, the band edges, any change in a larger supercell and any hydrogen-like estimate are taken from the first calculation, so those aren't checked.", "formation_energy_from_the_elements_in_mid_gap": {"VASP_eV": 5.63, "dft_eV": 5.64, "difference_as_percent": 0.2}, "search_by_charge": {"+1": "It found no state more than 0.05 eV lower."}}}, "HSE06": {"method": {"name": "HSE06 supercell at one k-point, with the atoms relaxed from where r²SCAN left them after a search in PBEsol, and corrected for its size, with r²SCAN's changes of energy in a larger supercell of 182 atoms", "program": "Our DFT code, after the semilocal runs in VASP 6.6.1, with our own scripts for the search, the relaxations and the size correction", "known_error": "As it's run here, against 9 measured levels of interstitials (all in Si or Ge), this method was 0.13 eV off on average, or 12% of the gap (28% at worst), where guessing mid-gap is 26% off. Any that it didn't find in the gap (2) count as at its edge. That missed our pass mark, since it lacked over a fifth of the levels. It gave no value for 1 more. The tests of the method as it's run here weren't blind: the calculation, and our rules for which values count, were refined after results on those cases had been seen, though nothing was fitted to them."}, "values": {"host_band_gap_eV": 7.18, "stable_charges": [1, 0], "transition_levels": [{"charges": "+1/0", "rests_on": "a hydrogen-like model with r²SCAN's band mass", "above_valence_band_eV": 7.1, "below_conduction_band_eV": 0.08, "kind": "shallow donor"}]}, "second_code": {"method": "For a random sample, VASP repeated this study in HSE06 with its own PAW files, from the same structures of r²SCAN's, which it relaxed. It shares the host's gap, the step from the supercell's k-point to the valence-band top, the permittivity and r²SCAN's changes in a larger supercell. It tried only the spins that r²SCAN had, and made no search for a lower state.", "formation_energy_from_the_elements_in_mid_gap": {"dft_eV": 5.87, "VASP_eV": 5.85, "difference_as_percent": -0.3}, "result": "Neither code has a settled deep level."}}, "DD-RSH-CAM": {"method": {"name": "DD-RSH-CAM supercell at one k-point, with the atoms relaxed from where r²SCAN left them after a search in PBEsol, and corrected for its size, with r²SCAN's changes of energy in a larger supercell of 182 atoms", "program": "Our DFT code, after the semilocal runs in VASP 6.6.1, with our own scripts for the search, the relaxations and the size correction", "known_error": "As it's run here, against 9 measured levels of interstitials (all in Si or Ge), this method was 0.23 eV off on average, or 20% of the gap (54% at worst), and mostly too high, where guessing mid-gap is 26% off. Any that it didn't find in the gap (2) count as at its edge. That missed our pass mark, since it lacked over a fifth of the levels. It gave no value for 1 more. The tests of the method as it's run here weren't blind: the calculation, and our rules for which values count, were refined after results on those cases had been seen, though nothing was fitted to them."}, "values": {"host_band_gap_eV": 9.23, "stable_charges": null, "transition_levels": null}, "second_code": {"method": "For a random sample, VASP repeated this study in DD-RSH-CAM with its own PAW files, from the same structures of r²SCAN's, which it relaxed. It shares the host's gap, the step from the supercell's k-point to the valence-band top, the permittivity and r²SCAN's changes in a larger supercell. It tried only the spins that r²SCAN had, and made no search for a lower state."}}}, "agreement": "The functionals r²SCAN and HSE06 agree that this defect can turn positive (a donor level), and that it is stable at a charge of +1 and 0. A level counts here however deep it is, and needn't dope the crystal. The defect has no settled list of charges in DD-RSH-CAM. The one level that can be compared is (+1/0): r²SCAN and HSE06 make it shallow by the same hydrogen-like model, and differ by under 1% of the gap. Levels that aren't settled in DD-RSH-CAM are left out of this comparison, and may differ more. These results aren't independent: the hybrids start from r²SCAN's structures and spins, or from each other's, and try no other charge, and r²SCAN takes HSE06's band edges.", "formation_energy_from_the_elements_in_mid_gap": {"about": "The guest comes from its element at 0 K, and any atom that it replaces returns to its own, so no compound limits their chemical potentials. The Fermi level is in the middle of HSE06's gap, and each method has its own lowest charge there. The elements have r²SCAN's structures and magnetic orders in each method, but for weak moments and moves worth under 0.05 eV, and any change that r²SCAN found in a larger supercell is added in each. Unless it's noted otherwise, the r²SCAN and rev-vdW-DF2 values are VASP's, shifted by our DFT code's difference from it on single points in r²SCAN. The HSE06 value comes from the same code and supercells as its levels, with no dispersion forces. The rev-vdW-DF2 value comes from single points in VASP on r²SCAN's structures and spins, at each charge within 0.5 eV of the lowest in r²SCAN. HSE06's and rev-vdW-DF2's formation energies haven't been checked against measurements.", "r²SCAN": {"program": "VASP, shifted towards our DFT code", "charge": 1, "energy_eV": 5.64}, "HSE06": {"program": "our DFT code", "charge": 1, "energy_eV": 5.87, "by_charge_with_fermi_level_at_valence_band_top_eV": {"+1": 2.28}}, "rev-vdW-DF2": {"program": "VASP, shifted towards our DFT code", "charge": 1, "energy_eV": 5.63}, "agreement": {"on_the_sign": "they agree", "spread_eV": 0.24, "spread_as_percent_of_the_mean_size": 4}}, "explaining_quantities": {"about": "These are for the first supercell, and the charges that came out stable, except those whose energy is only an estimate. Each functional relaxes from the last one's structure, and stops once it's predicted to gain under 8 meV more (16 in r²SCAN, after its first step), so distances may be a few hundredths of an Å off its own minimum, or still the last one's. One k-point can split bonds that should be equal, by as much as 6% for a soft centre in a narrow gap, and so a splitting of that size doesn't show a real distortion. A guest's move off its site may be false too. Orbitals are Kohn–Sham ones at the supercell's one k-point, which misses the band edges, and count from that functional's own valence-band top with no correction for the cell's charge, so they aren't transition levels. The nearest atoms needn't all be bonded.", "host_band_edges_on_r²SCAN's_structure_with_the_mean_potentials_aligned": {"r²SCAN": {"valence_band_top_eV": 0.0, "conduction_band_bottom_eV": 6.2}, "HSE06": {"valence_band_top_eV": -0.86, "conduction_band_bottom_eV": 6.32}}, "host_static_permittivity_in_r²SCAN_principal_values": [8.0, 8.0, 8.0], "r²SCAN": {"moments_and_shares": "within VASP's atomic spheres", "by_charge": {"+1": {"no_atom_moved_in_this_functional": true, "nearest_atoms_Å": {"O": [2.08, 2.2, 2.2, 2.38, 2.38, 2.51], "Mg": [2.36, 2.38]}, "largest_move_of_a_host_atom_Å": 1.41, "the_cell's_moment_μB": 0, "highest_filled_orbital": {"eV": 0.71, "percent_on_the_guest": 9}, "lowest_empty_orbital": {"eV": 6.96, "percent_on_the_guest": 2}}}}, "HSE06": {"moments_and_shares": "Hirshfeld's and Voronoi's, in our DFT code", "by_charge": {"+1": {"nearest_atoms_Å": {"O": [2.09, 2.21, 2.21, 2.39, 2.39, 2.52], "Mg": [2.36, 2.39]}, "largest_move_of_a_host_atom_Å": 1.42, "the_cell's_moment_μB": 0, "highest_filled_orbital": {"eV": 0.6, "percent_on_the_guest": 4}, "lowest_empty_orbital": {"eV": 7.96, "percent_on_the_guest": 0}}}}, "DD-RSH-CAM": {"moments_and_shares": "Hirshfeld's and Voronoi's, in our DFT code", "by_charge": {"+1": {"is_settled": false, "nearest_atoms_Å": {"O": [2.09, 2.21, 2.21, 2.39, 2.39, 2.52], "Mg": [2.37, 2.4]}, "largest_move_of_a_host_atom_Å": 1.42, "the_cell's_moment_μB": 0, "highest_filled_orbital": {"eV": 0.53, "percent_on_the_guest": 4}, "lowest_empty_orbital": {"eV": 10.08, "percent_on_the_guest": 0}}, "-1": {"is_settled": false, "nearest_atoms_Å": {"O": [2.21, 2.26, 2.32, 2.44, 2.7, 2.71], "Al": [2.45, 2.64], "Mg": [2.66]}, "largest_move_of_a_host_atom_Å": 1.56, "the_cell's_moment_μB": 0, "highest_filled_orbital": {"eV": 5.84, "percent_on_the_guest": 2}, "lowest_empty_orbital": {"eV": 10.11, "percent_on_the_guest": 5}}}}}, "structure": {"host": {"relaxed_in": "r²SCAN", "relaxed_by": "our DFT code", "origin_choice": 2, "cell": {"a": 8.085}, "sites": [["Mg", "8a", 0.125, 0.125, 0.125], ["Al", "16d", 0.5, 0.5, 0.5], ["O", "32e", 0.2636, 0.2636, 0.2636]], "starting_structure": "a measured one from the Crystallography Open Database"}, "defect_in_r²SCAN": {"supercell_vectors_Å": [[-8.085, -4.042, 4.042], [-4.042, 4.042, 8.085], [-4.042, 8.085, -4.042]], "the_16_nearest_atoms_from_the_guest_by_charge_Å": {"+1": [["O", 0.45, -1.98, 0.45], ["O", -2.11, 0.55, 0.3], ["O", 0.3, 0.55, -2.11], ["Mg", -1.67, 0.14, -1.67], ["O", 0.1, 0.3, 2.36], ["O", 2.36, 0.3, 0.1], ["Mg", 1.31, 1.5, 1.31], ["O", 0.1, 2.51, 0.1], ["Al", 0.23, -1.73, 2.29], ["Al", 2.29, -1.73, 0.23], ["Al", 2.26, 0.4, -1.88], ["Al", -1.88, 0.4, 2.26], ["Al", 0.24, 2.44, -1.88], ["Al", -1.88, 2.44, 0.24], ["O", -1.95, -1.72, -1.95], ["O", -1.69, -1.5, 2.33]]}}}, "notes": {"on all the methods": ["Charges from +1 to −1 were calculated, in a supercell of 84 atoms whose images lie 9.9 Å apart. There, at one mean-value k-point, away from Γ, VASP relaxed 37 defect structures with PBEsol, and then, with r²SCAN, the best at each charge that the defect held. A relaxation stops, often at its first step in the second functional, once it is predicted to gain under 4 meV more in the first or 8 meV in the second (16 after its first step), and that gain is counted. One that runs out of steps may have up to 50 meV left. The size correction (after Kumagai and Oba) uses a static permittivity of 8.0. Of the structures in PBEsol, 24 began from random places, at a charge of +1. An earlier best structure at each such charge was also relaxed further in PBEsol, towards a tolerance of 0.2 meV. Where PBEsol left other forms near the best there, the lowest few were relaxed in r²SCAN too. Last, two in PBEsol began from the best structure of a nearby charge. That stage found no clearly lower state that is counted.", "Only its likeliest places and some random ones were calculated, so a lower one may have been missed.", "A guest that takes a host atom's site, and leaves that atom between the others, can count as this defect too, but the search often misses such forms. The values aren't compared with those of the two as separate defects, which may cost less.", "Only the nearest neighbours are listed, so longer bonds may be left out.", "Every value leaves out spin–orbit coupling, which in r²SCAN hardly changes the host's gap.", "The host was relaxed with its symmetry kept. On a coarser k-mesh that both codes took, VASP's gap with the supercell's PAW files differs from our DFT code's in HSE06 by −0.018 eV (−0.3%), and in DD-RSH-CAM by −0.079 eV (−0.9%). The conduction-band bottom is set by our DFT code's gap, so depths below it from VASP's cells would change by as much against VASP's own.", "DD-RSH-CAM's share of exact exchange comes from the electronic permittivity in r²SCAN, and wasn't made self-consistent. Fitted to the screening in the random-phase approximation on r²SCAN's bands, its inverse range is 1.50 Å⁻¹.", "The search can still miss a lower structure. In 91 settled defects of a random sample, twelve further random starting structures at each charge that they held lowered the least energy at some Fermi level by over 0.1 eV in 11, in r²SCAN's first supercell. The median of those falls was 0.4 eV (17% of the gap), and the largest 1.9 eV. Counting unstable charges too, 27 of 424 states fell by over 0.1 eV. This record's search had one more round than was tested there, and how often that still misses a structure wasn't measured.", "To scale any error here, 0.1 eV is 1.4% of this crystal's gap in HSE06. The tests and other runs of ours that the methods' notes cite mostly used earlier builds of the programs."], "on r²SCAN": ["Aligned by the mean electrostatic potential, HSE06's valence-band top lies 0.86 eV below r²SCAN's, and its conduction-band bottom 0.11 eV above r²SCAN's, whose gap is 6.20 eV with the supercell's settings. Unless it is said below, a deep level stays put while those edges move, so its depth changes by that edge's shift.", "With r²SCAN, VASP also relaxed the states that are stable or nearly so in a larger supercell, of 182 atoms whose images lie 12.8 Å apart, and corrected them likewise. That changed their energies by −0.08 eV at +1. The results include those changes, while the structures are the first cell's. Any other charge takes the change of the nearest one that was repeated. Counting from the valence-band top, the first cell alone gave (+1/0) shallow, about 0.084 eV from the conduction-band bottom by a hydrogen-like model.", "The level (+1/0) is shallow: no deeper state of its electron was found by a search that began in PBEsol, and a hydrogen-like model with a calculated band mass of 0.4 free-electron masses binds it by roughly 0.084 eV.", "At a charge of +1, it has 6 O at 2.08 to 2.51 Å and 2 Mg at 2.37 Å, and one Mg atom has moved 1.4 Å away from it.", "From its element at 0 K, whatever else that would form, it costs 0.03 eV less.", "With the Fermi level at the valence-band top, the formation energy is 17.51 eV at a charge of −1. By these runs that charge is never stable, and in a larger cell the defect may not keep it.", "O₂ is taken as no richer than at 1000 K and 1 bar, and all else is at 0 K.", "HSE06 often makes so wide a gap too narrow, by a few tenths of an eV or, in the widest, by over 2 eV, so levels may lie further from one edge or both than is given, and one just inside the true gap may be missed. The edges' error also passes into the formation energies of charged states, and of those with a shallow or localised carrier.", "The chemical potentials rest on energies at 0 K in r²SCAN, by our DFT code, of the elements, the host and any competing phases, each relaxed within its symmetry and searched for lower magnetic states in small cells. Those phases were picked from lists of known and predicted crystals by earlier calculations and learned potentials' estimates, so one may have been missed. Unmeasured cells that seem to be only the host with a little of the guest weren't counted.", "The potentials depend on a compound of which our lists have no measured structure. If it isn't really so stable, the defect would usually cost less."], "on HSE06": ["Our DFT code then relaxed the perfect cell and four of the defect's structures in HSE06, on the same lattice. The perfect cell's atoms hardly moved. The valence-band top and the gap of 7.18 eV are HSE06's by our DFT code for the crystal's own cell, whose atoms were relaxed likewise, but on a k-mesh and with its symmetry kept. That hardly changed the gap.", "At each structure's end our DFT code searched for a lower electronic state, with the net spin free. The atoms were held in that search, so it can miss a state that is lower only once they have moved. For the states that count it found none more than 0.03 eV lower.", "With r²SCAN, VASP also relaxed the states that are stable or nearly so in a larger supercell, of 182 atoms whose images lie 12.8 Å apart, and corrected them likewise. That changed their energies by −0.08 eV at +1. HSE06 wasn't run in that cell, and its energies at those charges are given the same changes. Any other charge takes the change of the nearest one that was repeated.", "As the Fermi level rises through the gap, the defect's charge goes from +1 to 0. (+1/0) is shallow: no deeper state of its electron was found, and a hydrogen-like model with a calculated band mass of 0.4 free-electron masses binds it by roughly 0.084 eV. No negative state was found to be stable in the gap (though the crossing (+1/−1) lies only 0.39 eV inside the conduction band).", "Counting from the valence-band top, the study from r²SCAN's energies, in the same gap, has (+1/0) shallow, about 0.084 eV from the conduction-band bottom by a hydrogen-like model.", "At a charge of +1, it has 6 O at 2.09 to 2.52 Å and 2 Mg at 2.36 to 2.39 Å, and one Mg atom has moved 1.4 Å away from it.", "The defect's own relaxation in HSE06 gained 0.01 eV at +1, 0.01 eV at 0 and 0.01 eV at −1.", "These further numbers aren't settled. Another state at a charge of 0 isn't counted, since some of the charge is in a band. If it is counted, then by HSE06's own states, at +1, 0 and −1, (+1/0) lies 0.43 eV inside the conduction band. The energy of so spread an electron depends on the cell. At its one k-point, the perfect crystal's lowest empty level lies 0.78 eV above the conduction-band bottom, and the electron gains up to 0.17 eV by exchange with itself.", "A shallow level's depth isn't the hybrid's own, since the model takes the mass and permittivity that the study in r²SCAN used. HSE06 often makes so wide a gap too narrow, by a few tenths of an eV or, in the widest, by over 2 eV, so levels may lie further from one edge or both than is given, and one just inside the true gap may be missed."], "on DD-RSH-CAM": ["Our DFT code then relaxed the perfect cell and four of the defect's structures in DD-RSH-CAM, on the same lattice. The perfect cell's atoms moved by up to 0.01 Å, which gained 0.05 eV, and the defect's structures were given the same moves beforehand. The valence-band top and the gap of 9.24 eV are DD-RSH-CAM's by our DFT code for the crystal's own cell, whose atoms were relaxed likewise, but on a k-mesh and with its symmetry kept. That narrowed the gap by 0.02 eV. DD-RSH-CAM's share of exact exchange falls from 100% at short range to 34% at long range, which is the inverse of the crystal's electronic permittivity, and is half way between at 0.3 Å.", "A charge more negative than 0 would be unusual for this defect, and isn't counted.", "At each structure's end our DFT code searched for a lower electronic state, with the net spin free. The atoms were held in that search, so it can miss a state that is lower only once they have moved. For the states that count it found none more than 0.03 eV lower.", "With r²SCAN, VASP also relaxed the states that are stable or nearly so in a larger supercell, of 182 atoms whose images lie 12.8 Å apart, and corrected them likewise. That changed their energies by −0.08 eV at +1. DD-RSH-CAM wasn't run in that cell, and its energies at those charges are given the same changes. Any other charge takes the change of the nearest one that was repeated.", "As the Fermi level rises through the gap, the defect's charge seems to go from +1 to −1. (+1/−1) isn't settled, and came out 9.07 eV above the valence-band top and 0.17 eV below the conduction-band bottom. It takes more than one electron at once, but there the charge 0 lies 0.09 eV higher by a hydrogen-like estimate, so near that a negative U isn't shown.", "Counting from the valence-band top, the study from r²SCAN's energies, in HSE06's gap of 7.2 eV, has (+1/0) shallow, about 0.084 eV from the conduction-band bottom by a hydrogen-like model.", "At a charge of +1, it has 6 O at 2.09 to 2.52 Å and 2 Mg at 2.37 to 2.40 Å, and one Mg atom has moved 1.4 Å away from it. At a charge of −1, it has 5 O at 2.21 to 2.70 Å, 2 Al at 2.45 to 2.64 Å and 1 Mg at 2.66 Å, and one Al atom has moved 1.6 Å away from it.", "The defect's own relaxation in DD-RSH-CAM gained 0.03 eV at +1, 0.05 eV at 0 and 0.06 eV at −1.", "At a charge of −1 the defect has more electrons than its kind usually holds. The extra electrons may be trapped on the host's atoms beside it, and no run shows whether they would be lower if trapped far away.", "In our tests on oxides of Zn, Cd or main-group metals, DD-RSH-CAM's gap was usually wider than the measured one, in nine of them by 0.7 eV on average. So this gap may be too wide, and levels may lie nearer one edge or both than is given."]}, "run_times": ["HSE06 single point, with a search for lower states, in our DFT code (84 atoms): 163 s on 8 vCPUs (AMD EPYC).", "HSE06 relaxation, with a search for lower states, in our DFT code, 5 runs (84 to 85 atoms): 75 to 2,064 s each on 8 vCPUs (AMD EPYC, Intel Xeon).", "HSE06 band edges of the host in our DFT code (14 atoms): 12 s on 16 vCPUs (AMD EPYC).", "HSE06 relaxation of the host's own cell in our DFT code (14 atoms): 20 s on 8 vCPUs (AMD EPYC).", "HSE06 band edges of the host in our DFT code (14 atoms): 80 s on 8 vCPUs (Intel Xeon).", "DD-RSH-CAM single point, with a search for lower states, in our DFT code (84 atoms): 335 s on 8 vCPUs (AMD EPYC).", "DD-RSH-CAM relaxation, with a search for lower states, in our DFT code, 5 runs (84 to 85 atoms): 305 to 930 s each on 8 vCPUs (AMD EPYC, Intel Xeon).", "DD-RSH-CAM band edges of the host in our DFT code (14 atoms): 18 s on 16 vCPUs (AMD EPYC).", "DD-RSH-CAM relaxation of the host's own cell in our DFT code (14 atoms): 108 s on 8 vCPUs (Intel Xeon).", "DD-RSH-CAM band edges of the host in our DFT code (14 atoms): 52 s on 8 vCPUs (AMD EPYC).", "HSE06 single point of a reference in our DFT code (1 atoms): 16 s on 8 vCPUs (AMD EPYC).", "r²SCAN single point, with a search for lower states, in our DFT code, 2 runs (84 to 85 atoms): 34 to 58 s each on 8 vCPUs (AMD EPYC).", "r²SCAN single point of a reference in our DFT code (1 atoms): 4 s on 8 vCPUs (AMD EPYC)."]}